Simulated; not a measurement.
{"formula": "Sr2PtZnN", "space_group": "P2_1/m", "property": "optical response and colour of a metal", "method": {"name": "r²SCAN", "program": "dft", "known_error": "In our tests on 21 metals, its reflectance near 633 nm missed the measured one by 4 percentage points in the median, but by 19 to 28 in copper, TiN and AuAl₂, and in an earlier test by 38 in VN."}, "notes": ["The spectrum is that of independent particles, without local fields or spin–orbit coupling. The free electrons' damping isn't calculated, but taken as 0.1 eV. The transitions between bands are smeared by 0.1 eV, and their lifetimes, which would smooth peaks and dips, are left out.", "A reflectance is a flat surface's at normal incidence, and the colour is that of its mirror reflection in daylight. They and ε are means over polarisations. The film is free-standing and has that mean ε, and the sunlight is AM1.5G. The sphere is far smaller than the wavelength, and a value for a range is a mean over photon energy. The dip is the lowest clear local minimum from 390 to 750 nm, and its place is only rough.", "The lowest plasmon is taken as the first energy at which ε₁ rises through zero with an ε₂ under 2, or under 5 if that zero is sharp."], "values": {"unscreened_plasma_energy_of_free_electrons_eV": 3.17, "least_unscreened_plasma_energy_over_polarisations_eV": 1.45, "polarisation_of_plasmon_and_onset": "in the direction in which the crystal conducts best", "lowest_plasmon_eV": null, "interband_onset_eV": null, "reflectance_percent": {"450 nm": 35, "550 nm": 35, "633 nm": 35, "650 nm": 35}, "permittivity_at_633_nm": {"ε1": 8.5, "ε2": 8.3}, "dip_in_reflectance": {"wavelength_nm": 740, "reflectance_percent": 33}, "interband_ε2": {"0.5 eV": 13, "0.75 eV": 8.2, "1 eV": 5.4, "1.25 eV": 3.4, "1.5 eV": 2.6, "2 eV": 8.4, "3 eV": 9.5, "5 eV": 3.4}, "colour_CIELAB": {"L*": 66, "a*": -1, "b*": 0, "C*": 1}, "sunlight_absorbed_by_an_opaque_piece_percent": 60, "daylight_through_a_10_nm_film_percent": 40, "width_of_hyperbolic_range_eV": 0.66, "absorption_of_a_small_sphere_in_water_um2_per_um3": {"400 to 700 nm": 16, "700 to 1350 nm": 8.7}, "mean_interband_ε2_from_800_to_2500_nm": 5.7}, "structure": {"cell": {"a": 6.812, "b": 4.039, "c": 8.508, "beta": 108.62}, "sites": [["Sr", "2e", 0.1697, 0.25, 0.3768], ["Sr", "2e", 0.2075, 0.25, 0.9656], ["Pt", "2e", 0.6852, 0.25, 0.3046], ["Zn", "2e", 0.5313, 0.25, 0.7387], ["N", "2e", 0.8235, 0.25, 0.8282]], "relaxed_in": "r²SCAN", "starting_structure": "a calculated one from the Alexandria database"}, "ground_state": {"method": "r²SCAN", "program": "dft", "energy_above_hull_meV_per_atom": 74, "magnetic_order": "none"}, "notes_on_the_results": {"notes": ["The free electrons' plasma energy is 3.17 eV (4.9 along b, 2.1 along a and 1.5 perpendicular to the ab plane). The plasmon is given for light polarised in the direction in which the crystal conducts best. That polarisation's ε₁ first rises through zero at 1.76 eV, but with an ε₂ of 4.9 that is too damped to count as a plasmon. With such a loss a zero counts only if its width is under a fifth of its energy, and this one's width is more than that energy. That polarisation has no plasmon up to 24 eV.", "Up to 8 eV, the mean ε₂ of the transitions between bands has a local peak of 11 at 2.3 eV. For light polarised in the direction in which the crystal conducts best, the ε₂ of the transitions between bands is already over 1 at 0.3 eV, the lowest energy that is looked at, so no onset is given.", "At 633 nm, by axis, ε is 1.2 + 5.2i along b, 7.8 + 9.1i along c and 16 + 11i perpendicular to the bc plane. Depending on the polarisation, the reflectance runs from 27 to 42%, a contrast of 14 points by the unrounded values.", "Between 0.5 and 5 eV, a small sphere of it in water absorbs with its most prominent peak at 1.56 eV, where its cross-section for each volume is 19 μm² per μm³ and ε is −3.3 + 3.2i for the polarisation that absorbs most. By 5 eV that cross-section has risen further, to 74. The sphere's plasmon needs ε₁ near −3.5 and a small ε₂.", "From 0.90 eV to 1.56 eV the crystal is hyperbolic: ε₁ is negative for one polarisation and positive for another, and in both larger in size than ε₂. The loss matters least at 1.19 eV, where ε is −14 + 5.9i along b and 8.7 + 3.8i at 33° from a. Its lower end is set by the positive ε₁, and just beyond it ε is 6.4 + 6.5i at 48° from c. Its upper end is set by the negative ε₁, and just beyond it ε is −3.1 + 3.2i along b."]}, "run_times": {"this_property": ["r²SCAN single point with independent-particle optics (10 atoms, 270 k-points, 149 bands, k·p interpolation between the k-points): 55 s on 16 vCPUs (AMD EPYC)."]}}